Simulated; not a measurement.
{"material": "amorphous Si₅₆Ge₂₄Mg₂₀ oxide", "nominal_atomic_percent": {"Ge": 8.57, "Mg": 7.14, "O": 64.29, "Si": 20.0}, "how_its_cells_were_made": "The learned potential PET-MAD-S 1.6 cooled 6 melts of about 100 atoms (starting temperature 3800 to 4300 K) at 83 to 94 K/ps, with its pressure corrected to DFT's, to 45% of their starting temperature, and then to 300 K in a few ps. VASP, in r²SCAN+rVV10 without spin, then relaxed each glass's atoms and volume at 0 K. Springs kept the hot anions from pairing. So fast a quench leaves more disorder than a real glass has, and the composition may really crystallise or unmix.", "cell": "Number 6 of 6. One cell's values scatter about the glass's.", "atoms_in_the_cell": {"Ge": 8, "Mg": 8, "O": 64, "Si": 20}, "structure": {"method": "A learned potential's quench, last relaxed in r²SCAN+rVV10 by our DFT code.", "cubic_cell_side_angstrom": 11.292, "positions_angstrom": {"Ge": [[3.71, 1.46, 3.51], [10.76, 1.62, 4.95], [7.78, 11.1, 1.72], [5.87, 2.14, 7.82], [4.83, 6.88, 3.92], [2.45, 10.65, 10.43], [9.03, 6.12, 4.46], [10.52, 1.79, 8.17]], "Mg": [[10.96, 4.35, 2.72], [5.91, 2.32, 2.24], [10.68, 4.51, 5.97], [7.55, 8.29, 3.29], [8.19, 4.83, 1.7], [1.94, 3.86, 4.18], [3.62, 3.36, 6.5], [6.74, 4.29, 5.37]], "O": [[10.69, 2.46, 6.57], [10.26, 0.11, 8.07], [3.43, 2.74, 4.68], [7.01, 9.38, 6.89], [4.1, 1.74, 7.93], [2.45, 0.59, 6.31], [3.86, 4.77, 0.66], [11.21, 5.67, 7.5], [10.63, 8.7, 0.13], [10.71, 5.68, 4.27], [2.39, 0.29, 3.69], [0.46, 6.87, 10.01], [0.21, 0.05, 5.11], [1.67, 7.13, 6.51], [5.98, 6.55, 0.94], [4.06, 10.91, 11.0], [4.76, 5.41, 2.98], [5.66, 8.23, 3.41], [1.32, 0.5, 11.11], [6.88, 2.97, 3.99], [5.71, 6.33, 8.07], [7.79, 4.72, 8.57], [9.15, 3.58, 2.88], [8.17, 7.11, 7.6], [9.1, 1.41, 4.48], [5.65, 3.45, 6.75], [8.95, 9.54, 9.58], [4.62, 10.57, 7.08], [4.11, 7.92, 6.59], [3.68, 2.5, 1.97], [5.56, 8.72, 10.91], [7.3, 6.79, 10.04], [7.96, 10.09, 3.04], [1.54, 4.35, 6.02], [0.25, 2.87, 4.08], [9.63, 9.17, 7.02], [6.76, 0.75, 7.23], [6.5, 2.61, 9.4], [7.99, 8.41, 0.57], [5.61, 6.08, 5.42], [6.44, 11.11, 0.55], [1.69, 4.25, 2.26], [2.1, 3.04, 11.17], [3.56, 5.36, 6.87], [8.51, 3.71, 10.92], [7.78, 1.52, 2.12], [6.35, 4.05, 1.38], [10.76, 4.49, 9.78], [1.93, 5.21, 8.68], [1.93, 9.03, 10.81], [6.08, 10.56, 9.22], [10.85, 2.53, 0.18], [8.11, 6.35, 3.0], [9.01, 2.41, 8.73], [10.15, 5.04, 1.04], [0.67, 2.09, 9.1], [3.14, 7.19, 4.32], [0.17, 9.25, 8.95], [2.14, 9.47, 5.37], [5.22, 0.79, 3.24], [8.47, 7.81, 5.11], [2.53, 10.92, 8.71], [9.13, 10.81, 0.59], [8.58, 4.91, 5.64]], "Si": [[4.76, 6.44, 6.79], [7.25, 6.23, 8.55], [6.17, 10.56, 7.6], [7.94, 3.37, 9.43], [5.23, 5.19, 1.43], [0.93, 2.03, 10.72], [8.29, 8.39, 6.62], [1.8, 11.03, 5.08], [1.81, 5.58, 7.05], [2.78, 3.67, 1.22], [10.07, 9.85, 8.41], [10.13, 3.97, 11.18], [0.49, 8.44, 10.32], [8.27, 2.38, 3.46], [5.55, 10.34, 10.75], [0.39, 5.58, 9.06], [3.43, 0.26, 7.55], [2.73, 8.0, 5.67], [6.67, 7.63, 11.26], [9.17, 9.37, 11.2]]}}, "density": {"method": "The volume that VASP's r²SCAN+rVV10 gave after the learned potential's quench.", "known_error": "It was 4% from the measured density (root mean square) in 45 oxide glasses and dense films.", "g_per_cm3": 2.72}, "thermal_conductivity": {"method": "Calculated by the harmonic theory of Allen and Feldman, in r²SCAN+rVV10 without spin, by our plane-wave PAW DFT code. That relaxed the cell's atoms again at its volume, to 0.003 eV/Å, and found its force constants by perturbation theory, at 500 eV and Γ. They were interpolated to 4×4×4 wavevectors, with the long-ranged forces of the Born charges. A mode's diffusivity sums its couplings to the others by the heat flux, and we gave that sum's delta function a Gaussian's standard deviation of 1.4 meV, which is four spacings of the lower half of the modes. The modes have Bose–Einstein statistics, and the structure is frozen at every temperature. Anharmonicity, the long free paths of sound waves, any electrons' heat and a film's interfaces are left out.", "known_error": "It usually reads low, and it failed its check on films. For about 55 bulk oxide glasses at room temperature, it gave a median 0.8 of the measured value, and 0.65 to 1.1 for eight in ten. About a quarter of those were measured as diffusivities, which we multiplied by our own heat capacities. For 19 oxide and nitride films the median was 0.8 too, but that range was 0.5 to 1.6, and it predicted the changes between one laboratory's films no better than assuming none. In–Zn and In–Ga–Zn oxides read 0.45 to 0.75, and no oxide of Hf or Zr could be checked. Other temperatures are nearly unchecked, and the cold values can be much lower still, as Si₃N₄'s was at 100 K.", "at_300_k_w_per_m_k": 0.795, "along_x_y_and_z_at_300_k_w_per_m_k": [0.862, 0.844, 0.68], "by_temperature_w_per_m_k": {"100 K": 0.439, "150 K": 0.586, "200 K": 0.682, "250 K": 0.747, "300 K": 0.795, "400 K": 0.86, "500 K": 0.899, "600 K": 0.925}}, "dielectric_response": {"method": "Perturbation theory in r²SCAN+rVV10 by our DFT code, on a shifted 2×2×2 mesh, with the ions' part from the harmonic modes at Γ. One soft mode can dominate that part in a cell.", "known_error": "These weren't themselves checked against measurements. In 356 oxide cells both constants were a median 2% above those of a method in VASP, whose static constant erred by about 25% against measured oxides. That one was 1.6 to 1.8 times too high for five of nine films with much La or Zr, and only 0.4 to 0.6 of the four highest measured constants, those of Nb₂O₅, SrTa₂O₆, LaLuO₃ and a bismuth borate.", "electronic_dielectric_constant": 2.35, "static_dielectric_constant": 4.9, "mean_born_charges_e": {"Ge": 3.06, "Mg": 1.96, "O": -1.63, "Si": 3.2}}, "run_times": ["r²SCAN+rVV10 relaxation, perturbation theory with a field and Allen–Feldman sums in our DFT code (100 atoms): 434 s on 16 vCPUs (AMD EPYC)."]}